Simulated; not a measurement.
{"reaction": "ZnCl(OtBu) → ZnCl + OtBu", "what": "Loss of OtBu from (tert-butoxo)chlorozinc as a radical, in the gas", "ligands": {"OtBu": "tert-butoxo"}, "about": "Each species is calculated as one uncharged molecule in vacuum, in its lowest form found, whatever its form in a real solid, liquid or vapour. Molecules are chosen to fill series, and some have never been made.", "series": ["Loss of OtBu from MCl(OtBu) as a radical, in the gas", "Loss of X from ZnClX as a radical, in the gas", "Loss of OtBu from Zn(OtBu)Z as a radical, in the gas"], "method": {"program": "The DFT code, in Gaussian basis sets, with all electrons and scalar relativity (X2C).", "structures": "Shapes, conformers and spins were searched with the learned potential OrbMol-v2. The lowest few of each spin were then relaxed in PBE0-D3(BJ), which also gave the harmonic vibrations. That used x2c-TZVPPall on C and H, and the energies' basis on other atoms.", "energies": "Single points on those structures, each with a search for lower electronic states, in x2c-TZVPPall (quadruple zeta from K on) with added diffuse functions, and with no counterpoise correction. Open shells are unrestricted, and so is a singlet where that lowers it. Each species has the spin that is lowest in ωB97M-V, which is the main method. ωB97M(2) is a double hybrid.", "CCSD(T)": "On restricted Hartree–Fock orbitals, in x2c-TZVPPall, plus MP2's change on going to x2c-QZVPPall with added diffuse functions. Hf to Hg instead have cc-pwCVTZ-PP and cc-pwCVQZ-PP, with core potentials. The valence is correlated, with any shells just under it, and the rest is frozen. It isn't extrapolated to a complete basis.", "thermal_terms": "An ideal gas at 1 bar, of rigid rotors with PBE0-D3(BJ)'s unscaled harmonic vibrations. The entropy of modes under about 100 cm⁻¹ is damped by Grimme's formula. Only one conformer counts, so entropies and free energies of floppy molecules are rough. All the methods share these terms, and the spin–orbit shift.", "charges_and_bond_orders": "Intrinsic charges and spin populations come from the DFT code's own form of intrinsic atomic orbitals, and bond orders are Wiberg–Mayer indices in similar orbitals.", "spin_orbit_coupling": "Only degenerate radicals' first-order lowering is counted, from their PBE0 orbitals, or for a free atom from the DFT code's built-in PBE atom."}, "check_against_measurements": "This reaction counts as unchecked, as the check had too few cases like it. On 36 measured main-group bond enthalpies (nearly all to H, halogens or alkyls, and none of them to Ga or In), ωB97M-V is off by a mean of 10 kJ/mol (3.1%), and passes the marks that were set beforehand.", "check_of_the_search": "Of 139 random reactions that were searched again, with 2.5 times the effort and other random starts, 0 of 263 species and 2 of 32 saddles came out over 4 kJ/mol lower. The largest fall in a barrier was 41 kJ/mol (13%). The reaction enthalpies moved by a mean of 0.1 kJ/mol (0.04%). That leaves out 1 whose repeat hadn't ended.", "doubts": ["Some of these results are doubtful; see the notes after them."], "products_less_reactants": {"enthalpy_at_298_K_kJ_per_mol": {"ωB97M-V": 350.7, "PBE0-D3(BJ)": 333.5, "r²SCAN-D4": 336.2, "ωB97M(2)": 362.3, "CCSD(T)": 379.5}, "agreement": "The 5 values agree on its sign. They span 46 kJ/mol, or 13% of ωB97M-V's.", "its_parts_kJ_per_mol": {"ωB97M-V electronic energy": 358.5, "spin–orbit shift": -0.8, "PBE0-D3(BJ) zero-point energy": -8.6, "heating to 298 K": 1.6}, "PBE0-D3(BJ)_entropy_at_298_K_J_per_mol_K": 162, "ωB97M-V_Gibbs_energy_at_1_bar_kJ_per_mol": {"298 K": 302, "500 K": 267, "700 K": 233}, "D3(BJ)_dispersion's_part_of_PBE0's_value_kJ_per_mol": 8.9}, "the_broken_bond_in_PBE0-D3(BJ)": {"ligand": "OtBu", "distances_Å": {"Zn–O": 1.757}, "bond_order": 0.48, "relaxed_force_constant_N_per_m": 356, "ligand's_intrinsic_charge_e": -0.7, "ligand's_Bader_charge_e": -0.59, "electronic_energy_to_part_the_unrelaxed_fragments_kJ_per_mol": 349, "their_relaxation_afterwards_kJ_per_mol": {"the rest": -3, "the ligand": -5}}, "ceilings_on_the_rate": {"method": "A rough ceiling, as no path was searched: the equilibrium constant, times the rate at which the two products would rejoin if every collision of hard spheres 5 Å across did so, and at most kT/h. A barrier to rejoining, a change of spin or the need to line up makes the real rate lower, perhaps by powers of ten. It's the forward rate alone, in the high-pressure limit, so a small molecule at a reactor's pressure can be far slower, and a surface far faster. The rates aren't checked against measurements, and an error of 10 kJ/mol changes one 8-fold at 300 °C. The methods share their entropies, whose error can be tenfold too, and isn't in the spread.", "200 °C": {"log10_of_the_rate_per_s": {"ωB97M-V": -20.3, "PBE0-D3(BJ)": -18.4, "r²SCAN-D4": -18.7, "ωB97M(2)": -21.5, "CCSD(T)": -23.4}, "spread_across_methods_in_powers_of_ten": 5.1, "in_ωB97M-V": {"set_by": "the products' parting", "ΔH_kJ_per_mol": 350, "log10_of_the_prefactor_of_exp(−ΔH/RT)_per_s": 18.3}}, "300 °C": {"log10_of_the_rate_per_s": {"ωB97M-V": -13.5, "PBE0-D3(BJ)": -11.9, "r²SCAN-D4": -12.2, "ωB97M(2)": -14.5, "CCSD(T)": -16.1}, "spread_across_methods_in_powers_of_ten": 4.2, "in_ωB97M-V": {"set_by": "the products' parting", "ΔH_kJ_per_mol": 349, "log10_of_the_prefactor_of_exp(−ΔH/RT)_per_s": 18.3}}, "400 °C": {"log10_of_the_rate_per_s": {"ωB97M-V": -8.7, "PBE0-D3(BJ)": -7.4, "r²SCAN-D4": -7.6, "ωB97M(2)": -9.6, "CCSD(T)": -10.9}, "spread_across_methods_in_powers_of_ten": 3.6, "in_ωB97M-V": {"set_by": "the products' parting", "ΔH_kJ_per_mol": 348, "log10_of_the_prefactor_of_exp(−ΔH/RT)_per_s": 18.3}}}, "species": [{"species": "ZnCl(OtBu)", "name": "(tert-butoxo)chlorozinc", "formula": "C4H9ClOZn", "spin": "singlet", "starts_relaxed": {"by the learned potential": 32, "by DFT, until clearly higher": 2}, "in_PBE0-D3(BJ)": {"bonds_to_the_centre": [{"ligand": "Cl", "count": 1, "distances_Å": {"Zn–Cl": 2.068}, "bond_order": 0.52, "relaxed_force_constant_N_per_m": 266, "ligand's_intrinsic_charge_e": -0.67}, {"ligand": "OtBu", "count": 1, "distances_Å": {"Zn–O": 1.757}, "bond_order": 0.48, "relaxed_force_constant_N_per_m": 356, "ligand's_intrinsic_charge_e": -0.7}], "angles_degrees": {"Cl–Zn–O": [176]}, "centre's_charge_e": {"intrinsic": 1.37, "Bader": 1.16}, "dipole_moment_D": 2.0, "highest_filled_level_eV": -7.69, "orbital_gap_eV": 6.56, "zero_point_energy_kJ_per_mol": 332.0, "entropy_at_298_K_J_per_mol_K": 405, "strongest_harmonic_infrared_bands_[cm⁻¹,km/mol]": [[1001, 119], [1222, 129], [3025, 52], [3103, 73], [3137, 52]], "atoms_Å": "Zn 0.000 0.000 0.000; Cl -1.944 0.246 0.661; C 2.361 -2.166 0.410; C 2.319 -1.298 -0.841; C 1.596 -2.029 -1.965; C 3.731 -0.930 -1.275; O 1.664 -0.073 -0.560; H 1.347 -2.437 0.725; H 2.910 -3.094 0.238; H 2.842 -1.625 1.226; H 2.112 -2.950 -2.244; H 0.581 -2.301 -1.656; H 1.528 -1.389 -2.846; H 3.695 -0.288 -2.156; H 4.237 -0.387 -0.476; H 4.314 -1.822 -1.516"}}, {"species": "ZnCl", "name": "zinc monochloride", "formula": "ClZn", "spin": "doublet", "⟨S²⟩_in_ωB97M-V": 0.753, "starts_relaxed": {"by the learned potential": 8, "by DFT, until clearly higher": 1}, "in_PBE0-D3(BJ)": {"bonds_to_the_centre": [{"ligand": "Cl", "count": 1, "distances_Å": {"Zn–Cl": 2.141}, "bond_order": 0.5, "relaxed_force_constant_N_per_m": 191, "ligand's_intrinsic_charge_e": -0.76}], "centre's_charge_e": {"intrinsic": 0.76, "Bader": 0.58}, "centre's_intrinsic_spin_population": 0.76, "dipole_moment_D": 2.68, "highest_filled_level_eV": -6.67, "orbital_gap_eV": 3.07, "zero_point_energy_kJ_per_mol": 2.2, "entropy_at_298_K_J_per_mol_K": 244, "strongest_harmonic_infrared_bands_[cm⁻¹,km/mol]": [[376, 42]], "atoms_Å": "Zn 0.000 0.000 0.000; Cl 0.016 0.738 2.009"}}, {"species": "OtBu", "name": "tert-butoxyl radical", "formula": "C4H9O", "smiles": "CC(C)(C)[O]", "spin": "doublet", "⟨S²⟩_in_ωB97M-V": 0.754}], "notes_on_the_results": {"doubts": ["ωB97M-V's reaction energy is 29 kJ/mol below CCSD(T)'s 387 (both electronic), so the main value is unsure."]}, "run_times": ["search over shapes, conformers and spins, with the learned potential OrbMol-v2, 3 runs (2 to 16 atoms): 15 to 79 s each on 4 vCPUs (AMD EPYC, Intel Xeon).", "PBE0-D3(BJ) relaxations and vibrations, in the DFT code (16 atoms): 250 s on 8 vCPUs (AMD EPYC).", "single points in four functionals, with PBE0's charges and bond orders, in the DFT code (16 atoms): 85 s on 8 vCPUs (AMD EPYC).", "PBE0-D3(BJ) relaxations and vibrations, in the DFT code, 2 runs (2 to 14 atoms): 14 to 50 s each on 4 vCPUs (AMD EPYC).", "single points in four functionals, with PBE0's charges and bond orders, in the DFT code, 2 runs (2 to 14 atoms): 10 to 85 s each on 4 vCPUs (AMD EPYC).", "CCSD(T) in a triple-zeta basis, and MP2 in a quadruple-zeta one, in the DFT code, 2 runs (14 to 16 atoms): 158 to 389 s each on 16 vCPUs (AMD EPYC).", "CCSD(T) in a triple-zeta basis, and MP2 in a quadruple-zeta one, in the DFT code (2 atoms): 9 s on 4 vCPUs (AMD EPYC).", "PBE0-D3(BJ) single points of the two unrelaxed fragments, in the DFT code (14 atoms): 11 s on 4 vCPUs (AMD EPYC)."]}